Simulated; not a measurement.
{"material": "Fm-3m BaF₂(110) on Pnma SrRuO₃(100)", "what": "A dielectric film's permittivity, and the inverse capacitance of its ideal interface, calculated in r²SCAN+rVV10", "check_against_measurements": "The interface capacitance from this method failed its check against measurements, so it is only an ideal, abrupt interface's and shouldn't be taken for a real device's. On six measured capacitors it did worse than guessing, being about 60 m²/F too low for two of amorphous Al₂O₃, for which sapphire stood in, and from 7 too low to 9 too high for the others. The permittivities were far better than guessing, but also missed the bars that were set beforehand: the static one through a few crystals with soft modes, and the electronic one narrowly.", "cell": {"method": "Both lattices are from r²SCAN+rVV10 in VASP, and the electrode is strained to fit the film. This is the pair's smallest fit, whose faces needn't be those that would grow. The learned potential PET-MAD, with D3's dispersion, relaxed 32 placings and chose the endings and how the two lie. The potential has no spin, so it held the electrode rigid, with stand-ins for any Fe or Co. r²SCAN+rVV10 in our DFT code then relaxed the stack to 0.01 eV/Å, within any symmetry that it nearly had, and with the electrode's last 3 Å held where that potential left it. In DFT the electrode started as a ferromagnet. It wasn't searched for unstable modes, and nothing tests whether the two would react.", "film": {"bulk_lattice_lengths_A": [6.155, 6.155, 6.155], "atoms": 90, "thickness_between_outer_atoms_A": 21.2, "plane_at_the_interface_before_relaxing": "3 Ba and 6 F"}, "electrode": {"bulk_lattice_lengths_A": [5.531, 7.848, 5.568], "atoms": 100, "thickness_between_outer_atoms_A": 14.1, "plane_at_the_interface_before_relaxing": "4 O", "strain_in_the_plane": "−3.9% and −4.3%"}, "shortest_distance_across": "2.05 Å, from the electrode's Ru to the film's F"}, "definitions": "The permittivity is along the film's normal. For a film of thickness t, 1/C per area is t/(ε ε₀) plus this one interface's inverse capacitance, and a capacitor's other interface adds its own. t counts from where the film would begin if all its atoms had the density of its middle, and each Å by which that plane is moved into the film adds 11.29/ε m²/F. A negative value only means that the film acts thinner than t. The added oxide thickness is the same quantity in Å of SiO₂. The electrode's imperfect screening is included. A small part of that, the Fermi level's rise within its bands, was worked out from its levels outside the program. Here t counts from 0.85 Å above the electrode's highest atom. Our DFT code's own output counts t from the input's dielectric_boundary, midway between the two sides, and lacks that small part, so it prints another value.", "with_relaxed_ions": {"method": "r²SCAN+rVV10, with electrons drawn in by a charged sheet over the film. The ions relax in its field, at 0 K, with the film free along its normal and in shear but clamped in its plane. Constant forces cancel those that the first relaxation left.", "program": "our DFT code", "no_value": "It ran out of memory."}, "with_frozen_ions": {"method": "r²SCAN+rVV10, on 4×3 k-points with 0.15 eV of Gaussian smearing. A charged sheet over the film draws in 3×10¹² electrons per cm², and the values come from a straight line through the potential's change in the film. The ions are frozen.", "program": "Our DFT code (PAW, 500 eV)", "known_error": "The permittivity was 5% too high on average, against 36 measured crystals. This inverse capacitance wasn't compared with measurements. A k-mesh twice as fine moved it by up to 0.3 m²/F on ten electrodes. VASP repeated it within 0.5 on five of the six stacks that had a value in both codes.", "moment_of_the_cell_bohr_magnetons": 51.2, "errors_from_the_lines_bend_and_any_leak_alone": {"permittivity": 0.002, "inverse_capacitance_m2_per_F": 0.05}, "electronic_permittivity": 2.3, "inverse_interface_capacitance_m2_per_F": 7.0, "added_oxide_thickness_A": 2.4}, "bulk_crystal": {"method": "The dielectric response of the film's bulk crystal in r²SCAN+rVV10, along the film's normal, at 0 K and in a fixed cell", "program": "our DFT code", "known_error": "Against measurements, the electronic value was 5% too high on average (41 crystals). The static one was a median of 5% off (43), but up to 60% too high where a mode is soft, and over three times too high in rutile.", "pressure_at_this_lattice_GPa": 0.2, "static_permittivity": 7.33, "electronic_permittivity": 2.3}, "structure": {"about": "As relaxed above. The first 90 atoms are the film's.", "cell_in_the_plane_A": [[4.352, 6.155], [-8.705, 6.155]], "symbols": "Ba F F Ba F F Ba F F Ba F F Ba F F Ba F F Ba F F Ba F F Ba F F Ba F F Ba F F Ba F F Ba F F Ba F F Ba F F Ba F F Ba F F Ba F F Ba F F Ba F F Ba F F Ba F F Ba F F Ba F F Ba F F Ba F F Ba F F Ba F F Ba F F Ba F F O O Sr O Ru Ru O Sr O O O O Sr O Ru Ru O Sr O O O O Sr O Ru Ru O Sr O O O O Sr O Ru Ru O Sr O O O O Sr O Ru Ru O Sr O O O O Sr O Ru Ru O Sr O O O O Sr O Ru Ru O Sr O O O O Sr O Ru Ru O Sr O O O O Sr O Ru Ru O Sr O O O O Sr O Ru Ru O Sr O O", "positions_A": "-2.42 9.04 41.51; -4.60 10.48 41.58; -4.60 7.60 41.58; -4.60 5.96 39.52; -2.42 7.52 39.45; -2.42 10.57 39.45; -2.42 9.04 37.26; -4.60 10.58 37.29; -4.60 7.50 37.29; -4.60 5.96 35.11; -2.42 7.50 35.09; -2.42 10.58 35.09; -2.42 9.04 32.91; -4.59 10.58 32.92; -4.60 7.50 32.92; -4.60 5.96 30.73; -2.42 7.50 30.73; -6.77 4.42 30.73; -2.42 9.03 28.54; -4.59 10.58 28.56; -4.60 7.49 28.55; -4.63 5.96 26.34; -2.47 7.49 26.35; -2.42 10.55 26.36; -2.48 8.98 24.13; -4.61 10.61 24.25; -4.75 7.41 24.04; -4.38 5.53 22.04; -2.46 7.28 22.14; -6.73 4.74 22.42; 1.93 2.89 41.51; -0.24 4.32 41.58; -0.24 1.45 41.58; 4.11 5.96 39.53; -6.77 7.52 39.45; 1.93 4.41 39.45; 1.93 2.89 37.26; -0.24 4.43 37.29; -0.24 1.34 37.29; -0.24 -0.19 35.11; -6.77 7.50 35.09; 1.93 4.42 35.09; -6.77 9.04 32.91; -0.24 4.43 32.92; -0.24 1.35 32.93; -0.24 -0.19 30.75; -6.77 7.51 30.73; 1.94 4.43 30.73; 1.94 2.90 28.54; -0.24 4.43 28.56; -0.23 1.35 28.58; -8.89 5.96 26.42; -6.74 7.55 26.36; 1.92 4.43 26.31; 1.95 3.03 24.11; -0.35 4.50 24.08; -0.10 1.45 24.32; -0.15 -0.05 22.14; -4.72 7.33 20.40; 1.97 4.60 22.00; -2.42 2.89 41.51; -4.60 4.32 41.58; -0.24 7.60 41.58; -0.24 5.96 39.53; -2.42 1.36 39.45; -2.42 4.41 39.45; -2.42 2.89 37.26; -4.60 4.43 37.29; -0.24 7.50 37.29; -0.24 5.96 35.11; -2.42 1.35 35.10; -2.42 4.43 35.10; -2.42 2.89 32.92; -4.60 4.43 32.92; -0.24 7.50 32.92; -0.24 5.96 30.74; -2.42 1.35 30.75; -2.42 4.43 30.75; -2.42 2.89 28.59; -4.61 4.43 28.55; -0.25 7.50 28.55; -0.27 5.96 26.36; 1.96 7.46 26.43; -2.40 4.42 26.43; -2.35 2.79 24.33; -4.48 4.27 24.30; -0.24 7.52 24.25; -0.16 6.20 21.93; -2.33 1.34 22.29; -0.56 3.75 20.48; -4.62 6.88 6.00; -2.69 9.60 6.00; -0.50 1.40 7.15; -5.11 9.27 7.26; -3.78 10.64 7.28; -5.95 7.56 7.28; -6.80 5.85 7.30; -2.70 7.57 7.41; 1.41 2.09 8.55; 3.84 5.52 8.55; -4.87 7.06 8.89; -2.94 9.78 8.89; -7.08 6.05 9.95; 1.92 4.30 10.09; -1.61 9.09 10.15; -3.77 6.03 10.16; -5.12 4.66 10.22; -4.82 9.07 10.33; -7.01 8.03 11.44; -4.57 11.48 11.42; -4.57 6.89 11.76; -2.69 9.56 11.76; -0.44 1.36 12.80; -5.11 9.27 12.97; -3.77 10.62 13.02; -5.93 7.54 13.03; -6.75 5.81 13.04; -2.71 7.57 13.22; 1.39 2.05 14.28; 3.84 5.56 14.25; -4.84 7.03 14.65; -2.94 9.78 14.62; -7.02 6.00 15.60; 2.01 4.23 15.78; -1.57 9.05 15.90; -3.71 6.00 15.94; -5.06 4.62 16.06; -4.75 9.00 16.15; -6.98 7.86 17.15; -4.48 11.46 17.01; -4.44 6.84 17.61; -2.60 9.45 17.59; -0.41 1.34 18.51; -5.12 9.26 18.63; -3.72 10.61 18.76; -5.96 7.52 18.78; -6.59 5.66 19.03; -2.58 7.53 19.25; 1.47 1.94 19.99; 3.81 5.47 19.84; -0.26 3.80 6.00; 1.66 6.53 6.00; -4.85 4.47 7.15; -0.75 6.19 7.26; 0.57 7.56 7.28; -1.60 4.48 7.28; -2.45 2.77 7.30; 1.65 4.49 7.41; -2.94 5.17 8.55; -0.52 8.60 8.55; -0.52 3.98 8.89; 1.41 6.70 8.89; -2.73 2.98 9.95; -2.42 7.37 10.09; 2.74 6.01 10.16; 0.58 2.96 10.16; -0.77 1.58 10.22; -0.46 5.98 10.34; -2.66 4.95 11.46; -0.21 8.41 11.44; -0.22 3.80 11.77; 1.68 6.49 11.77; -4.79 4.43 12.80; -0.76 6.19 12.95; 0.59 7.54 13.04; -1.57 4.46 13.05; -2.39 2.73 13.12; 1.63 4.50 13.25; -2.95 5.12 14.29; -0.50 8.64 14.26; -0.48 3.99 14.68; 1.38 6.68 14.65; -2.72 2.96 15.71; -2.37 7.33 15.73; 2.79 5.98 15.91; 0.63 2.91 15.95; -0.77 1.58 15.99; -0.37 5.92 16.20; -2.50 5.01 17.17; -0.26 8.26 17.09; -0.07 3.78 17.62; 1.75 6.34 17.60; -4.68 4.33 18.50; -0.50 6.05 19.18; 0.68 7.54 18.83; -1.56 4.43 18.82; -2.40 2.75 18.51; 1.66 4.35 19.42; -2.86 5.12 20.01; -0.35 8.51 20.09"}, "notes_on_the_results": {"warnings": ["At the interface, 2 F of the film's atoms lost at least half of their bonds within it."]}, "run_times": ["structure search with the learned potential PET-MAD and D3 (190 atoms): 354 s on 16 vCPUs (AMD EPYC).", "r²SCAN+rVV10 relaxation of the stack in our DFT code (190 atoms): 1,766 s on 32 vCPUs (AMD EPYC).", "r²SCAN+rVV10 gating of the stack with frozen ions in our DFT code (190 atoms): 1,128 s on 60 vCPUs (AMD EPYC).", "r²SCAN+rVV10 gating of the stack in our DFT code, with no result: 5,301 s on 60 vCPUs (Intel Xeon).", "r²SCAN+rVV10 dielectric response of the bulk crystal in our DFT code (3 atoms): 16 s on 16 vCPUs (AMD EPYC)."]}